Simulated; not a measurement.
{"formula": "TaNbIrPt", "space_group": "Pmmm", "property": "optical response and colour of a metal", "method": {"name": "r²SCAN", "program": "dft", "known_error": "In our tests on 21 metals, its reflectance near 633 nm missed the measured one by 4 percentage points in the median, but by 19 to 28 in copper, TiN and AuAl₂, and in an earlier test by 38 in VN."}, "notes": ["The spectrum is that of independent particles, without local fields or spin–orbit coupling. The free electrons' damping isn't calculated, but taken as 0.1 eV. The transitions between bands are smeared by 0.1 eV, and their lifetimes, which would smooth peaks and dips, are left out.", "A reflectance is a flat surface's at normal incidence, and the colour is that of its mirror reflection in daylight. They and ε are means over polarisations. The film is free-standing and has that mean ε, and the sunlight is AM1.5G. The sphere is far smaller than the wavelength, and a value for a range is a mean over photon energy.", "The lowest plasmon is taken as the first energy at which ε₁ rises through zero with an ε₂ under 2, or under 5 if that zero is sharp. The strongest peak of energy loss can lie far higher. Over 8 eV ε₁ often grazes zero, so the plasmon can be many eV wide, and another zero could have counted. Its energy hasn't been tested against measurement."], "values": {"unscreened_plasma_energy_of_free_electrons_eV": 7.03, "least_unscreened_plasma_energy_over_polarisations_eV": 6.98, "polarisation_of_plasmon_and_onset": "none, as they are those of the mean ε", "lowest_plasmon_eV": 13.81, "interband_onset_eV": null, "reflectance_percent": {"450 nm": 59, "550 nm": 57, "633 nm": 54, "650 nm": 54}, "permittivity_at_633_nm": {"ε1": 8.5, "ε2": 28}, "interband_ε2": {"0.5 eV": 24, "0.75 eV": 18, "1 eV": 15, "1.25 eV": 14, "1.5 eV": 17, "2 eV": 28, "3 eV": 19, "5 eV": 12}, "colour_CIELAB": {"L*": 80, "a*": -1, "b*": -2, "C*": 2}, "sunlight_absorbed_by_an_opaque_piece_percent": 38, "daylight_through_a_10_nm_film_percent": 14, "width_of_hyperbolic_range_eV": 0.0, "absorption_of_a_small_sphere_in_water_um2_per_um3": {"400 to 700 nm": 10, "700 to 1350 nm": 6.1}, "mean_interband_ε2_from_800_to_2500_nm": 16}, "structure": {"cell": {"a": 3.987, "b": 4, "c": 4.001}, "sites": [["Ta", "1a", 0, 0, 0], ["Nb", "1g", 0, 0.5, 0.5], ["Ir", "1d", 0.5, 0, 0.5], ["Pt", "1f", 0.5, 0.5, 0]], "relaxed_in": "r²SCAN", "starting_structure": "a calculated one from the Alexandria database"}, "ground_state": {"method": "r²SCAN", "program": "dft", "energy_above_hull_meV_per_atom": 4, "magnetic_order": "none"}, "notes_on_the_results": {"notes": ["The free electrons' plasma energy is 7.03 eV (7.0 along a, 7.1 along b and 7.0 along c). The mean ε₁ first rises through zero at 1.38 eV, but with an ε₂ of 16 that is too damped to count as a plasmon. The lowest zero that is sharp, or has little loss, is the plasmon at 13.81 eV.", "Up to 8 eV, the mean ε₂ of the transitions between bands has a local peak of 29 at 2.4 eV. It is already over 1 at 0.3 eV, the lowest energy that is looked at, so no onset is given. A clear window, in which it stays under 1 just above the plasmon, is looked for only where the plasmon lies under 5 eV.", "At 633 nm, by axis, ε is 5.4 + 16i along a, 9.5 + 34i along b and 11 + 33i along c. Depending on the polarisation, it reflects 45% along a, 59% along b and 58% along c, a contrast of 14 points.", "Between 0.5 and 5 eV, a small sphere of it in water absorbs with its most prominent peak at 1.37 eV, where its cross-section for each volume is 8.8 μm² per μm³ and ε is −6.4 + 12i for the polarisation that absorbs most. By 5 eV that cross-section has risen further, to 42. The sphere's plasmon needs ε₁ near −3.5 and a small ε₂.", "From 2.40 eV to 5.56 eV, ε₁ is negative for one polarisation and positive for another, and that is the widest of several such stretches. But to count as hyperbolic it has to be larger in size than ε₂ in both, and no such range is 0.05 eV wide. Within that stretch it comes nearest at 3.97 eV, where ε is 4.1 + 13i along a, −3.1 + 15i along b and −4.5 + 14i along c."]}, "run_times": {"this_property": ["r²SCAN single point with independent-particle optics (4 atoms, 896 k-points, 448-point k-mesh for the optics, 72 bands, k·p interpolation between the k-points): 46 s on 4 vCPUs (AMD EPYC)."]}}